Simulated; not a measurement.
{"formula": "Tl3BSe3", "space_group": "P2_1/m", "property": "large polarons", "method": {"name": "r²SCAN+rVV10, by Fröhlich's model and Feynman's solution of it, from the band masses, the Born charges and the vibrations at Γ, with the response to a field in r²SCAN", "program": "dft", "known_error": "In our tests on six simple semiconductors and halides, the electrons' coupling lay within 20% of the value that follows from measurements in five (listed by Devreese, arXiv:cond-mat/0004497) and was half of it in CuCl (whose measured phonon we took from memory), and holes, edges of d or f bands and compounds of Pb, Bi or Po weren't tested."}, "notes": ["Spin–orbit coupling is left out. Where an edge is made of the levels of Tl or Se, other than s levels, it can change that carrier's mass severalfold, and the other values change with the mass.", "Masses are in electron masses, at the polar phonons' energy from each band edge, and α is the Fröhlich coupling. The model leaves out short-range forces, which can trap a carrier whatever its α.", "Here k is in the reciprocal vectors of the cell that is given.", "The remaining notes are on the crystal's structure and ground state.", "Without spin–orbit coupling, a narrow gap in r²SCAN+rVV10 of a compound of Sb, Te, Hg or Tl can be too wide as well as too narrow.", "With spin–orbit coupling a gap in r²SCAN+rVV10 is usually too narrow, so it needn't be nearer the real one than the gap without."], "caution": "Some of these results are doubtful; see the notes after them.", "values": {"electron_frohlich_coupling": 1.32, "electron_polaron_binding_meV": 18, "electron_polaron_mass_m_e": 0.34, "hole_frohlich_coupling": 1.77, "hole_polaron_binding_meV": 24, "hole_polaron_mass_m_e": 0.67, "mean_longitudinal_polar_phonon_meV": 13}, "structure": {"cell": {"a": 5.546, "b": 10.098, "c": 6.832, "beta": 97.01}, "sites": [["Tl", "2e", 0.1921, 0.25, 0.0201], ["Tl", "4f", 0.2679, 0.5571, 0.6672], ["B", "2e", 0.6071, 0.25, 0.7389], ["Se", "2e", 0.3106, 0.25, 0.5519], ["Se", "4f", 0.2456, 0.5822, 0.1669]], "relaxed_in": "r²SCAN+rVV10", "starting_structure": "a measured one from the Crystallography Open Database"}, "ground_state": {"method": "r²SCAN+rVV10", "program": "dft", "energy_above_hull_meV_per_atom": 0, "magnetic_order": "none"}, "notes_on_the_results": {"notes": ["ε∞ is 8.76 and ε₀ is 26.5, and 1/ε∞ − 1/ε₀, as a mean over directions, is 0.0766. The longitudinal polar modes that screen most lie between 11 and 20 meV.", "Electrons, at a point near k = (0.43, 0, −0.56): the conductivity mass is 0.26, and α uses ⟨√m⟩² = 0.28. Summed over the polar modes, α is 1.32, and with a mean phonon of 13 meV the length √(ħ/2mω) is 32.0 Å. The polaron is bound by 18.2 meV, and its mass is 0.34. At 0.14 Å⁻¹ from this edge the band is still within 0.03 eV of it, where even the heaviest fitted mass would put it 0.13 eV away. So the band is flatter along that way than the model takes it to be, or has another valley there, and these carriers' values are rough. Another valley at a point near k = (0.03, 0, 0.3), 0.12 eV further from the gap, is left out.", "Holes, at a point near k = (0.15, 0, −0.43): the conductivity mass is 0.46, and α uses ⟨√m⟩² = 0.50. Summed over the polar modes, α is 1.77, and with a mean phonon of 13 meV the length √(ħ/2mω) is 23.8 Å. The polaron is bound by 24.4 meV, and its mass is 0.67. With the band's anisotropy, the coupling is taken to add to the polaron's mass as α = 1.97 would in a round band. By direction and band, the masses run from about 0.30 to 1.2 or more, so one mass stands for them only roughly. At 0.19 Å⁻¹ from this edge the band is still within 0.04 eV of it, where even the heaviest fitted mass would put it 0.11 eV away. So the band is flatter along that way than the model takes it to be, or has another valley there, and these carriers' values are rough.", "The lowest vibration at Γ, at 20 cm⁻¹, is too near zero to tell whether the crystal would distort.", "With so narrow a calculated gap, ε∞ and a light band's mass can be far off, and the polarons' values with them."]}, "run_times": {"this_property": ["r²SCAN+rVV10 finite-difference Γ-point phonons with their ground state (14 atoms, 60 k-points): 3.3 min on 16 vCPUs (AMD EPYC).", "r²SCAN DFPT permittivity and Born charges with their ground state (14 atoms, 60 k-points, further k-points of its own for the field's response): 1.8 min on 16 vCPUs (AMD EPYC).", "r²SCAN+rVV10 single point with band energies, 2 runs (14 atoms, 24 k-points, bands at 196 k-points): 12 to 25 s each on 16 vCPUs.", "r²SCAN+rVV10 single point with band energies, 2 runs (14 atoms, 24 k-points, bands at 10 k-points): 15 to 18 s each on 4 vCPUs (Intel Xeon).", "Together these used 95 vCPU-minutes."]}}